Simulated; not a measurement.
{"formula": "MgNi(OH)2Cl2", "space_group": "P3m1", "property": "electric field gradients and quadrupole couplings", "method": {"name": "r²SCAN+U+rVV10 (U = 2.4 eV on Ni)", "program": "our DFT code", "known_error": "In our tests on 74 crystals, none a known magnet or with a U, 83 quadrupole couplings lay typically 10% from the measured ones, but small ones can be far off, and in four salts with nearly degenerate d orbitals Fe's Mössbauer splittings were mostly 1.6 to 3 times too large."}, "notes": ["The gradients are for atoms at rest. Vzz is the tensor's principal value of largest size. A coupling is the size of eQVzz/h, for the isotope's tabulated quadrupole moment Q (Stone, IAEA, INDC(NDS)-0833, 2021). A site's number counts its element's sites in the structure's order.", "The gradient at Ni is less sure than the known error says. In our repeats of gradients over 0.3 × 10²¹ V/m² that passed our other checks, our DFT code's and VASP's sizes differed by over a quarter at 17 of 48 sites of Ni and 12 of 44 of Ir, against 4% of all others.", "The gradients are those of the magnetic state, whose order, uneven filling of the orbitals or slight distortion can give a site a gradient or an asymmetry that the structure's symmetry forbids. Where it makes a site's atoms differ, the largest is given. An NQR line leaves out the hyperfine field of that order, which would split it.", "Our tests had no ²H. Where water or a CH₃, NH₃ or NH₄ group turns, a measured coupling is an average, and can be far smaller.", "The remaining notes are on the crystal's structure and ground state.", "In our tests on oxides of divalent Mn or Ni, the gap in r²SCAN with a U was mostly too narrow, by up to 1.8 eV.", "r²SCAN+U+rVV10 can choose the wrong magnetic order, or give one to a crystal that really has none."], "caution": "The crystal's structure or ground state is in some doubt; see the notes after the results.", "structure": {"cell": {"a": 3.317, "c": 10.347}, "sites": [["Mg", "1a", 0, 0, 0], ["Ni", "1b", "1/3", "2/3", 0.4943], ["O", "1c", "2/3", "1/3", 0.0786], ["O", "1c", "2/3", "1/3", 0.5751], ["H", "1c", "2/3", "1/3", 0.1721], ["H", "1c", "2/3", "1/3", 0.6687], ["Cl", "1a", 0, 0, 0.3495], ["Cl", "1b", "1/3", "2/3", 0.843]], "relaxed_in": "r²SCAN+U+rVV10 (U = 2.4 eV on Ni)", "starting_structure": "a calculated one from the Open Quantum Materials Database"}, "values": {"sites": {"Mg": {"Vzz_1e21_V_per_m2": 1.03, "asymmetry": 0.0, "isotope": "25Mg", "quadrupole_coupling_size_MHz": 4.97, "highest_NQR_line_MHz": 1.49}, "Ni": {"Vzz_1e21_V_per_m2": 0.139, "asymmetry": 0.0, "isotope": "61Ni", "quadrupole_coupling_size_MHz": 0.546, "highest_NQR_line_MHz": 0.273}, "O1": {"Vzz_1e21_V_per_m2": 11.3, "asymmetry": 0.0, "isotope": "17O", "quadrupole_coupling_size_MHz": 6.99, "highest_NQR_line_MHz": 2.1}, "O2": {"Vzz_1e21_V_per_m2": 9.03, "asymmetry": 0.0, "isotope": "17O", "quadrupole_coupling_size_MHz": 5.59, "highest_NQR_line_MHz": 1.68}, "H1": {"Vzz_1e21_V_per_m2": 4.23, "asymmetry": 0.0, "isotope": "2H", "quadrupole_coupling_size_MHz": 0.292, "highest_NQR_line_MHz": 0.219}, "H2": {"Vzz_1e21_V_per_m2": 4.13, "asymmetry": 0.0, "isotope": "2H", "quadrupole_coupling_size_MHz": 0.285, "highest_NQR_line_MHz": 0.214}, "Cl1": {"Vzz_1e21_V_per_m2": 2.41, "asymmetry": 0.0, "Vzz_axis": "along c", "isotope": "35Cl", "quadrupole_coupling_size_MHz": 4.77, "highest_NQR_line_MHz": 2.38}, "Cl2": {"Vzz_1e21_V_per_m2": 3.68, "asymmetry": 0.0, "Vzz_axis": "along c", "isotope": "35Cl", "quadrupole_coupling_size_MHz": 7.26, "highest_NQR_line_MHz": 3.63}}}, "ground_state": {"method": "r²SCAN+U+rVV10", "program": "our DFT code", "energy_above_hull_meV_per_atom": 40, "magnetic_order": "ferromagnetic", "kind_of_order_is_decided_in_this_method": false}, "notes_on_the_results": {"notes": ["By Löwdin's projections, Cl1's p orbital along the axis of Vzz holds 1.86 electrons, and the two across it 1.87 each on average; Cl2's p orbital along the axis of Vzz holds 1.90 electrons, and the two across it 1.92 each on average. These counts move charge from anions to cations, so they compare only between sites with like neighbours, and to about 0.03 electron. In our tests an imbalance of under 0.2 electron followed the gradient poorly.", "The remaining notes are on the crystal's structure and ground state.", "The magnetic order is undecided, since the lowest states are too close to rank with confidence."]}, "run_times": {"this_property": ["Our DFT code, r²SCAN+U+rVV10 single point with electric field gradients (8 atoms, 576 k-points, spin-polarised): 94 s on 4 vCPUs (Intel Xeon).", "Our DFT code, r²SCAN+U+rVV10 single point (8 atoms, 576 k-points, spin-polarised): 71 s on 4 vCPUs (Intel Xeon).", "Together these used 11 vCPU-minutes."]}}